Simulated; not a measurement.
{"formula": "Cs3RbPu2Br9", "space_group": "C2/m", "property": "band gap", "method": {"name": "HSE06, without phonons or spin–orbit coupling", "program": "dft", "known_error": "In our tests HSE06 left no gap in two magnets that are measured to have one of about 1 eV or more."}, "notes": ["The calculation keeps the crystal's symmetry, so it could miss a gap that needs orbitals or charges to order, or atoms to pair.", "The remaining notes are on the crystal's structure and ground state.", "The ground state's moments on plutonium are the spins alone, without the orbital moments that spin–orbit coupling brings. The real moments on plutonium, and their order, may be quite different, and in many such metals they vanish.", "Without a U, r²SCAN+rVV10 can turn an insulating oxide or halide with moments into a metal.", "r²SCAN+rVV10 can give a metal moments that are too large, or that the real one lacks, and can choose the wrong order."], "caution": "The crystal's structure or ground state is in some doubt; see the notes after the results.", "values": {"band_gap_eV": 0.0}, "structure": {"cell": {"a": 13.698, "b": 8.204, "c": 11.054, "beta": 92.47}, "sites": [["Cs", "2a", 0, 0, 0], ["Cs", "4i", 0.3144, 0, 0.7095], ["Rb", "2c", 0, 0, 0.5], ["Pu", "4i", 0.3414, 0, 0.1693], ["Br", "2b", 0, 0.5, 0], ["Br", "4e", 0.25, 0.25, 0], ["Br", "4i", 0.2147, 0, 0.3694], ["Br", "8j", 0.0455, 0.2401, 0.7258]], "relaxed_in": "r²SCAN+rVV10", "starting_structure": "a calculated one from the Alexandria database"}, "ground_state": {"method": "r²SCAN+rVV10", "program": "dft", "energy_above_hull_meV_per_atom": 28, "band_gap_eV": 0.0, "band_gap_with_spin_orbit_eV": 0.0, "magnetic_order": "antiferromagnetic", "kind_of_order_is_decided_in_this_method": false}, "notes_on_the_results": {"notes": ["The bands touch, cross or nearly do, so any gap is under 0.05 eV.", "The band edges aren't followed once the gap has closed, so how far the bands overlap or have crossed is unknown.", "The remaining notes are on the crystal's structure and ground state.", "The crystal's relaxation began in space group P-3m1 with 15 atoms in the primitive cell, and didn't keep that symmetry.", "A partly filled 5f shell has several states in r²SCAN, and a calculation can end in one that is up to 0.1 eV per atom above the lowest, with another gap and another ranking of the magnetic orders. In our tests, r²SCAN's volumes for metals with moments on plutonium ran from 6% too small to 10% too large. An order of the 5f electrons can distort a crystal far more here than it really does: in our tests it strained a cubic one by 3.5%. In our tests, r²SCAN put plutonium's dihalides, Pu₂Cl₅ and Pu₂Br₅ 50 to 150 meV per atom below mixtures of the metal and the trihalide. That is doubtful, since a study of the phase diagram of Pu and PuCl₃ found no lower chloride (Los Alamos report LADC-5728).", "The magnetic order is undecided, since the lowest states are too close to rank with confidence.", "The ground state's Fermi level lies about 0.1 eV above a gap of about 0.4 eV, with 2 electrons between them for every 30 atoms. DFT can miss strong correlation in the 5f bands of plutonium, so the real states at the Fermi level may be quite different.", "Spin–orbit coupling takes the ground state's density of states at the Fermi level from 0.43 to 0.66 per eV per atom. So large a change may come from a sharp peak, and is then unreliable."]}, "run_times": {"this_property": ["HSE06 single point with band energies, 2 runs (30 atoms, 4 k-points, bands at 8 k-points, spin-polarised): 39 to 80 min each on 32 vCPUs (Intel Xeon).", "PBEsol+U single point, 3 runs (30 atoms, 4 k-points, spin-polarised): 88 s to 1.7 min each on 4 vCPUs (Intel Xeon), summing to 4.8 min.", "PBEsol+U search for the lowest filling of the orbitals (30 atoms, 4 k-points, spin-polarised, light settings): 16 min on 4 vCPUs (Intel Xeon).", "Together these used 65 vCPU-hours."]}}